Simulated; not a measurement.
{"formula": "BaPtGe", "space_group": "P2_13", "property": "Seebeck coefficient against doping and temperature", "of": {"carriers": "electrons"}, "method": {"name": "Boltzmann equation at a constant relaxation time, on HSE06's bands with spin–orbit coupling, as our own script fitted them to its levels and r²SCAN's", "program": "The DFT code and BoltzTraP2 26.3.1", "known_error": "In our tests on five undoped semimetals at 300 K, it had the wrong sign in two, and missed the measured coefficients by 8 to 79 μV/K, while it gave another, Fe₂VAl, a false gap of about 1 eV. In later tests with the DFT code on ScAs and WSi₂, whose bands overlap by over 1 eV, it had the right signs, and missed their small coefficients by up to 7 μV/K. Our only test on a doped crystal whose bands overlap by over 0.1 eV in r²SCAN was Cu₃SbSe₄, which is really a semiconductor, and there it missed measured coefficients by up to 370 μV/K."}, "notes": ["Each mass is that of one parabolic band with as many electrons and the same conductivity or Seebeck coefficient. Those are of the electrons alone, and count the undoped crystal's own among them.", "While one sign of carrier conducts, the coefficient depends on how the relaxation time changes with energy, and not on its length. The second set of values has scattering in proportion to the density of states, which in doped crystals missed measurements by more, nearly always falling short, and sometimes had the wrong sign. Among undoped semimetals it had the measured sign in CoSi, NbP, NbAs, TaAs and ScAs, but on r²SCAN's bands not in Fe₂VAl.", "Doping only moves the Fermi level in the static crystal's bands, which is crude at 10²¹ per cm³. Phonon drag and polarons are left out, and whether the crystal can be so doped or so heated isn't calculated."], "caution": "Some of these results are doubtful; see the notes after them.", "values": {"net_doping_per_cm3": [1e+18, 1e+19, 1e+20, 1e+21], "seebeck_coefficient_microvolt_per_K": {"300 K": [6, 6, 6, 5], "600 K": [12, 12, 12, 8], "900 K": [17, 17, 16, 11]}, "seebeck_coefficient_with_scattering_by_density_of_states_microvolt_per_K": {"300 K": [-5, -5, -5, -4], "600 K": [-11, -11, -10, -8], "900 K": [-16, -16, -16, -10]}, "conductivity_over_relaxation_time_1e18_per_ohm_m_s": {"300 K": [120, 120, 120, 110], "600 K": [120, 120, 120, 110], "900 K": [120, 120, 120, 110]}, "undoped_seebeck_coefficient_microvolt_per_K": {"300 K": 6, "600 K": 12, "900 K": 17}, "undoped_seebeck_coefficient_with_scattering_by_density_of_states_microvolt_per_K": {"300 K": -5, "600 K": -11, "900 K": -16}, "undoped_conductivity_over_relaxation_time_1e18_per_ohm_m_s": {"300 K": 120, "600 K": 120, "900 K": 120}, "undoped_carriers_of_each_sign_per_cm3": {"300 K": 9.6e+20, "600 K": 9.8e+20, "900 K": 1e+21}, "fermi_level_above_the_conduction_band_bottom_eV": {"300 K": [0.37, 0.37, 0.39, 0.54], "600 K": [0.38, 0.38, 0.39, 0.54], "900 K": [0.39, 0.39, 0.4, 0.55]}, "conductivity_mass_in_electron_masses": {"300 K": [0.56, 0.56, 0.56, 0.57], "600 K": [0.56, 0.56, 0.56, 0.57], "900 K": [0.57, 0.57, 0.57, 0.59]}, "seebeck_mass_in_electron_masses": {"300 K": [0.62, 0.62, 0.62, 0.54], "600 K": [0.63, 0.63, 0.62, 0.54], "900 K": [0.63, 0.62, 0.62, 0.53]}, "overlap_of_these_bands_eV": 1.0}, "structure": {"cell": {"a": 6.79}, "sites": [["Ba", "4a", 0.1123, 0.1123, 0.1123], ["Pt", "4a", 0.8411, 0.8411, 0.8411], ["Ge", "4a", 0.4072, 0.4072, 0.4072]], "relaxed_in": "r²SCAN", "starting_structure": "a measured one from the Crystallography Open Database"}, "ground_state": {"method": "r²SCAN", "program": "dft", "energy_above_hull_meV_per_atom": 0, "magnetic_order": "none"}, "notes_on_the_results": {"notes": ["The bands are r²SCAN's, corrected by a fit to HSE06's own levels at 34 k-points. Near the edges the fit misses a point that is left out of it by about 4 meV, on average.", "The bands have an overlap of 1.00 eV, against an overlap of 0.92 eV in r²SCAN with spin–orbit coupling. A narrow gap or an overlap can change much with the method, and these results with it.", "Within 0.3 eV of their bottom, the conduction bands have minima at Γ (one valley).", "BoltzTraP2 interpolated the bands from 572 k-points that symmetry leaves distinct, and misses further points in and around the overlap by about 3 meV.", "If the real crystal has a gap, even HSE06 may leave it too narrow or closed, since the structure was relaxed without one, which can move the bonds that set it.", "The undoped crystal's own electrons and holes change the coefficient by 10 μV/K or more up to 10²¹ per cm³ at 300 K, up to 10²¹ at 600 K and up to 10²¹ at 900 K, and the second set's often at heavier doping and lower temperature too. Those values, of which some even have their sign reversed, hang on the overlap, and on giving electrons and holes the same relaxation time.", "The undoped values hang on the overlap, and the coefficient above all on the assumption that electrons and holes have the same relaxation time. At 300, 600 and 900 K the two sets disagree even in its sign, so the bands alone don't settle it.", "No doping that was calculated gives the coefficient the carriers' own sign, so they have no power factor."]}, "run_times": {"this_property": ["r²SCAN+SOC single point with band energies, 12 runs (12 atoms, 250 k-points): from 35 s (bands at 4 k-points) to 2.3 min (bands at 84 k-points) on 16 vCPUs (AMD EPYC), summing to 18 min.", "Gaussian-process model of a hybrid's correction to the bands, 3 runs: 3 to 4 s each on 4 vCPUs (AMD EPYC), summing to 10 s.", "HSE06+SOC single point with band energies, 5 runs (12 atoms, 3×3×3 k-mesh, bands at 6 k-points, light settings): 4.7 to 5.4 min each on 32 vCPUs (AMD EPYC), summing to 25 min.", "BoltzTraP2, band interpolation and Boltzmann transport (12 atoms, 24 bands, 572 irreducible k-points): 17 s on 4 vCPUs (AMD EPYC).", "BoltzTraP2, band interpolation and search for valleys (12 atoms, 24 bands, 572 irreducible k-points): 12 s on 4 vCPUs (AMD EPYC).", "Together these used 18 vCPU-hours."]}}